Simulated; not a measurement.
{"formula": "Sr2GeS4", "space_group": "Ama2", "property": "relaxed structure and formation energy", "method": {"name": "r²SCAN+rVV10", "program": "dft"}, "notes": ["A learned potential took the relaxation's first steps, and DFT finished it. No distortion of lower symmetry was looked for, except any that an order of spins or orbitals brings, so the crystal may be unstable against one.", "The hull is built from a list of measured and predicted phases of these elements, in the same method. Most of those were relaxed by a learned potential and then loosely by DFT, which in a few left the potential's cell as it was.", "A label such as Sr1 counts that element's sites, in the structure's order.", "The gap in r²SCAN+rVV10 is typically 20 to 30% too narrow, by our tests."], "structure": {"cell": {"a": 9.811, "b": 10.161, "c": 7.133}, "sites": [["Sr", "4a", 0, 0, 0], ["Sr", "4b", 0.25, 0.188, 0.4507], ["Ge", "4b", 0.25, 0.2759, 0.9655], ["S", "4b", 0.25, 0.0816, 0.8195], ["S", "4b", 0.25, 0.4284, 0.7412], ["S", "8c", 0.0642, 0.2823, 0.1432]], "relaxed_in": "r²SCAN+rVV10", "before_relaxation": {"source": "a calculated one from the Open Quantum Materials Database", "space_group": "Ama2", "cell": {"a": 9.931, "b": 10.312, "c": 7.182}, "sites": [["Sr", "4a", 0, 0, 0], ["Sr", "4b", 0.25, 0.1879, 0.4478], ["Ge", "4b", 0.25, 0.2746, 0.9622], ["S", "4b", 0.25, 0.0812, 0.8165], ["S", "4b", 0.25, 0.4269, 0.738], ["S", "8c", 0.066, 0.2789, 0.1414]]}}, "values": {"formation_energy_eV_per_atom": -1.653, "energy_above_hull_meV_per_atom": 0, "cohesive_energy_eV_per_atom": 4.55, "band_gap_eV": 3.02, "gap_is_direct": true, "least_direct_gap_eV": 3.02, "density_g_per_cm3": 3.51, "volume_Å3_per_atom": 25.39, "magnetic_order": "none", "dimensions_of_bonding": 3, "is_polar": true, "nearest_neighbours_Å": {"Ge–S": 2.22, "Sr–S": 2.84}, "neighbours": {"Sr1": "8 S at 2.89 to 3.43 Å [SrS₈ triangular dodecahedron]", "Sr2": "7 S at 2.84 to 3.39 Å", "Ge": "4 S (2 at 2.22 and 2 at 2.23 Å) [GeS₄ tetrahedron, angles 106 to 113°]", "S1": "1 Ge at 2.23 Å and 3 Sr (1 at 2.84 and 2 at 2.89 Å)", "S2": "1 Ge at 2.23 Å and 4 Sr (1 at 3.03, 2 at 3.08 and 1 at 3.20 Å)", "S3": "1 Ge at 2.22 Å and 4 Sr at 3.01 to 3.43 Å"}, "shortest_distances_of_other_pairs_Å": {"Sr–Ge": 3.57}, "lowest_mixture_of_other_formulas": [{"formula": "SrGe2S5", "space_group": "Fd-3m", "share_of_atoms": 0.571, "formation_energy_eV_per_atom": -0.945, "structure_is_by_analogy": true}, {"formula": "SrS", "space_group": "Fm-3m", "share_of_atoms": 0.429, "formation_energy_eV_per_atom": -2.489, "structure_is_from": "the Materials Project"}], "energy_above_that_mixture_meV_per_atom": -47}, "measured": ["Measured on Sr2GeS4 (monoclinic, P21/m): density 3.56 g/cm³ (calculated from X-ray cell).", "Measured on Sr2GeS4 (monoclinic, P21/m): density 3.51 g/cm³."], "notes_on_the_results": {"notes": ["Through its 8 S, Sr1 shares faces with 2 Sr, edges with 6 Sr and 2 Ge, and corners with 4 Sr and 4 Ge. Through its 7 S, Sr2 shares faces with 2 Sr, edges with 4 Sr and 2 Ge, and corners with 6 Sr and 3 Ge. Through its 4 S, Ge shares edges with 4 Sr, and corners with 7 Sr.", "The formation energy is relative to fcc Sr (ferromagnetic in r²SCAN+rVV10, unlike the real metal; the moments lower that metal by about 8 meV per Sr atom), diamond Ge and orthorhombic S₈.", "Another structure of this formula, one from the Materials Project in space group P2_1/m, lies 2 meV per atom below the crystal, which counts as a tie, and its volume is about 2% smaller.", "The relaxed crystal is itself among the listed phases, one built by analogy with a form of Sr₂SnS₄.", "No moments survive from a start with parallel spins.", "The band gap is direct, at the zone-boundary point k = (0, 1, 0). Here k is in the reciprocal axes of the conventional cell."], "on_the_method": {"known_error": "On compounds with a large volume per atom in our tests, it missed measured formation enthalpies by 0.06 eV per atom and volumes by 1.7% on average. Its competing phases and elements may have used any of our builds. Put on one zero, their energies agreed within 0.13 meV per atom in nine of ten, but about one magnetic run in fifty ended in another state."}}, "run_times": {"relaxation_and_ground_state": ["The learned potential PET-MAD, first guess at the structure, which DFT may not use (14 atoms): 16 s on 4 vCPUs (AMD EPYC).", "r²SCAN+rVV10 single point, 2 runs (14 atoms): 21 s (32 k-points, spin-polarised) and 24 s (108 k-points) on 4 vCPUs (AMD EPYC).", "r²SCAN+rVV10 relaxation (14 atoms, 32 k-points, 5 steps): 12 s on 16 vCPUs (AMD EPYC).", "r²SCAN+rVV10 single point with band energies (14 atoms, 32 k-points, bands at 54 k-points): 11 s on 16 vCPUs (AMD EPYC).", "r²SCAN+rVV10 single point with band energies (14 atoms, 32 k-points, bands at 4 k-points): 11 s on 4 vCPUs (AMD EPYC).", "Together these used 11 vCPU-minutes."]}}